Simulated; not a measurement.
{"formula": "As2O3", "space_group": "P2_1", "property": "surface energy and band edges", "of": {"face": "(3 0 -1)", "termination": "O, with O at 0.15 Å and AsO at 0.40 Å beneath it as cut"}, "method": {"name": "r²SCAN+rVV10 on a slab, with HSE06 for the band edges that are marked so", "program": "dft", "known_error": "In our tests on ten faces, ionisation energies were on average 0.4 eV off in HSE06 and 0.8 in r²SCAN, and up to 1.1 and 1.7 too low (MgO), and seven faces' affinities 0.3 and 0.4 eV off on average, and up to 0.9 and 1.2; the surface energy is untested."}, "notes": ["The cut parts groups that share a corner in the crystal, and leaves the bridging O on only one of them. Such a face may bond again in a way that wasn't found, and lie much lower.", "The band edges are the crystal's own, and leave out the face's states in the gap.", "Layers, chains or molecules can stay where the learned potential left them, with forces under the limit, so the outer atoms' moves are unsure.", "The cut breaks 6.8 As–O (1.78 to 1.80 Å) bonds per nm², for the two new faces together.", "The slab is bare and stoichiometric. A learned potential (PET-OMat) chose its cut and starting positions, from which r²SCAN+rVV10 relaxed it, with its middle held. A reconstruction may have been missed.", "The remaining notes are on the crystal's structure and ground state.", "The gap in r²SCAN+rVV10 is typically 20 to 30% too narrow, by our tests."], "caution": "Some of these results are doubtful; see the notes after them.", "values": {"surface_energy_J_per_m2": null, "ionisation_energy_eV": 6.16, "electron_affinity_eV": 2.67, "ionisation_energy_hse06_eV": 6.56, "electron_affinity_hse06_eV": 2.25, "gap_at_face_eV": 2.39, "empty_surface_states_below_conduction_bottom_eV": 1.11, "tensile_surface_stress_averaged_over_directions_N_per_m": -0.2, "outer_atoms_move_out_from_slab_middle_A": {"O": {"least": -0.03, "greatest": 0.34}}}, "structure": {"cell": {"a": 8.213, "b": 4.505, "c": 8.839, "beta": 102.72}, "sites": [["As", "2a", 0.0805, -0.0198, 0.1238], ["As", "2a", 0.1321, 0.4247, 0.5623], ["As", "2a", 0.368, 1.116, 0.9393], ["As", "2a", 0.4197, 0.5, 0.376], ["O", "2a", 0.0462, 0.7974, 0.9373], ["O", "2a", 0.0733, 0.8062, 0.5356], ["O", "2a", 0.2182, 0.3738, 0.3923], ["O", "2a", 0.2785, 0.1236, 0.1088], ["O", "2a", 0.4601, 0.6737, 0.5658], ["O", "2a", 0.4296, 0.4973, 0.9553]], "relaxed_in": "r²SCAN+rVV10", "starting_structure": "a calculated one from the Materials Project", "slab": {"atoms": 120, "thickness_A": 16.4, "surface_cell": {"a": 4.51, "b": 25.98, "gamma": 90.0}}}, "ground_state": {"method": "r²SCAN+rVV10", "program": "dft", "energy_above_hull_meV_per_atom": 11, "magnetic_order": "none"}, "notes_on_the_results": {"notes": ["Relaxed in a learned potential, the crystal would itself distort in this face's cell. That may have lowered the surface energy by up to 0.17 J/m², so it isn't given as a value. The slab's free planes may have distorted too, so its other values are less sure.", "Relaxing forms new As–O bonds of 1.78 Å in place of severed ones.", "It moves O atoms by up to 2.1 Å, so the values are of a face that has rearranged, and may no longer end as it was cut.", "The surface stress isn't converged with thickness: a thinner slab gives -0.4 N/m.", "The remaining notes are on the crystal's structure and ground state.", "The crystal's relaxation moved far from the starting structure.", "The crystal lies 11 meV per atom above another structure of this formula, a measured one (COD 9009693) in space group P2_1/c."]}, "run_times": {"this_property": ["The learned potential PET-OMat, first guess at the structure, which DFT may not use (20 atoms): 17 s on 4 vCPUs (AMD EPYC).", "The learned potential PET-OMat, screening and relaxations of candidate slabs, 4 runs: from 2.9 min (at most 128 atoms, 1 face) to 17 min (at most 128 atoms, 14 faces) on 16 vCPUs, summing to 30 min.", "r²SCAN+rVV10 single point, 9 runs (cell with vacuum): from 24 s (40 atoms, 6 k-points) to 3.0 min (180 atoms, 5 k-points) on 16 vCPUs, summing to 9.9 min.", "r²SCAN+rVV10 single point, 4 runs: from 16 s (20 atoms, 45 k-points) to 55 s (40 atoms, 15 k-points, cell with vacuum) on 4 vCPUs (Intel Xeon 6975P-C), summing to 1.8 min.", "r²SCAN+rVV10 relaxation in a fixed cell (40 atoms, 8 k-points, cell with vacuum, 8 steps): 60 s on 4 vCPUs (AMD EPYC 9R45).", "r²SCAN+rVV10 relaxation in a fixed cell, 4 runs (cell with vacuum): from 78 s (60 atoms, 8 k-points, 4 steps) to 6.4 min (180 atoms, 4 k-points, 10 steps) on 16 vCPUs (Intel Xeon), summing to 14 min.", "r²SCAN+rVV10 relaxation in a fixed cell (120 atoms, 4 k-points, cell with vacuum, 13 steps): 11 s on one H100 GPU.", "r²SCAN+rVV10 single point with band energies, 3 runs (cell with vacuum): from 87 s (60 atoms, 15 k-points, bands at 29 k-points) to 13 min (180 atoms, 5 k-points, bands at 13 k-points) on 16 vCPUs (Intel Xeon), summing to 19 min.", "r²SCAN+rVV10 single point with band energies, 2 runs (20 atoms, bands at 1 k-point): 15 s (16 k-points) and 23 s (30 k-points) on 4 vCPUs (Intel Xeon).", "HSE06 single point with band energies (20 atoms, 16 k-points, bands at 3 k-points): 35 s on 16 vCPUs (AMD EPYC).", "HSE06 single point, 3 runs (cell with vacuum): from 2.0 min (40 atoms, 6 k-points) to 15 min (120 atoms, 3 k-points) on 16 vCPUs (Intel Xeon), summing to 21 min.", "Together these used 25 vCPU-hours and 11 s of an H100.", "These runs were for 3 cuts of its faces together."]}}